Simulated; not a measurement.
{"formula": "Cr3O8", "space_group": "C2/m", "property": "relaxed structure and formation energy", "method": {"name": "r²SCAN+U+rVV10 (U = 1 eV on Cr)", "program": "dft", "known_error": "On oxides and halides with a U in our tests, it missed measured formation enthalpies by 0.03 eV per atom and volumes by 2% on average. Its competing phases and elements may have used any of our builds. Put on one zero, their energies agreed within 0.13 meV per atom in nine of ten, but about one magnetic run in fifty ended in another state."}, "notes": ["A learned potential took the relaxation's first steps, and DFT finished it. No distortion of lower symmetry was looked for, except any that an order of spins or orbitals brings, so the crystal may be unstable against one.", "The hull is built from a list of measured and predicted phases of these elements, in the same method. Most of those were relaxed by a learned potential and then loosely by DFT, which in a few left the potential's cell as it was.", "The energies of the metals with a U, and of O₂, F₂ and Cl₂, each have a shift that is fitted to measured formation enthalpies.", "A label such as Cr1 counts that element's sites, in the structure's order.", "The formation energy is relative to Cr's fitted energy and O₂'s fitted energy.", "Its gap is called direct or indirect in the zone of the magnetic cell, which is twice as large as the crystal's primitive cell and folds its bands.", "r²SCAN+U+rVV10 can choose the wrong magnetic order, or give one to a crystal that really has none."], "caution": "Some of these results are doubtful; see the notes after them.", "structure": {"cell": {"a": 8.709, "b": 5.363, "c": 5.848, "beta": 89.1}, "sites": [["Cr", "2a", 0, 0, 0], ["Cr", "4i", 0.3539, 0, 0.259], ["O", "4i", 0.2157, 0, 0.0717], ["O", "4i", 0.2902, 0, 0.5103], ["O", "8j", 0.035, 0.2451, 0.7798]], "relaxed_in": "r²SCAN+U+rVV10 (U = 1 eV on Cr)", "before_relaxation": {"source": "a calculated one from the Materials Project", "space_group": "C2/m", "cell": {"a": 9.001, "b": 5.448, "c": 6.882, "beta": 91.97}, "sites": [["Cr", "2a", 0, 0, 0], ["Cr", "4i", 0.3601, 0, 0.2282], ["O", "4i", 0.2136, 0, 0.0734], ["O", "4i", 0.3101, 0, 0.4476], ["O", "8j", 0.0332, 0.2452, 0.8098]]}}, "values": {"formation_energy_eV_per_atom": -1.609, "energy_above_hull_meV_per_atom": 99, "band_gap_eV": 0.85, "gap_is_direct": false, "least_direct_gap_eV": 0.92, "density_g_per_cm3": 3.45, "volume_Å3_per_atom": 12.41, "magnetic_order": "antiferromagnetic", "kind_of_order_is_decided_in_this_method": true, "net_moment_μB_per_formula_unit": 0.0, "dimensions_of_bonding": 2, "is_polar": false, "nearest_neighbours_Å": {"Cr–O": 1.56}, "neighbours": {"Cr1": "6 O (4 at 1.86 and 2 at 1.93 Å) [CrO₆ octahedron]", "Cr2": "4 O (1 at 1.56, 1 at 1.64 and 2 at 1.69 Å) [CrO₄ tetrahedron]", "O1": "2 Cr at 1.64 and 1.93 Å (151° apart)", "O2": "1 Cr at 1.56 Å", "O3": "2 Cr at 1.69 and 1.86 Å (139° apart)"}, "shortest_distances_of_other_pairs_Å": {"Cr–Cr": 3.32}, "lowest_mixture_of_other_formulas": [{"formula": "CrO2", "space_group": "P4_2/mnm", "share_of_atoms": 0.818, "formation_energy_eV_per_atom": -2.087, "structure_is_from": "the Materials Project"}, {"formula": "O2", "share_of_atoms": 0.182}], "energy_above_that_mixture_meV_per_atom": 99}, "notes_on_the_results": {"notes": ["The crystal's relaxation moved far from the starting structure.", "Through its 6 O, Cr1 shares corners with 6 Cr (Cr–O–Cr 139 to 151°). Through its 4 O, Cr2 shares corners with 3 Cr (Cr–O–Cr 139 to 151°).", "The strongest bonds, judged by their lengths, form layers, and the shortest contact between those is O–O at 2.77 Å.", "Another structure of this formula, one from Alexandria in space group Pnnm, lies 7 meV per atom below the crystal. That structure has a formation energy of −1.616 eV per atom and 13.2 Å³ per atom, and is listed with 22 atoms in its primitive cell. On its own mesh of k-points, that structure's gap is 0.3 eV in r²SCAN+U+rVV10 (a full calculation may find another magnetic order, and a gap that differs by about 1 eV).", "In its magnetic order, a distortion shifts atoms by up to 0.01 Å, which is averaged out in the structure that is given.", "Occupations of the d shells' natural orbitals, out of 1 for each spin, with U = 1 eV on Cr: Cr1, majority 0.95, 0.94, 0.41, 0.39, 0.33 and minority 0.33, 0.30, 0.22, 0.14 × 2; Cr2, majority 0.46, 0.45, 0.44, 0.43, 0.41 and minority 0.45 × 2, 0.43, 0.42, 0.38.", "The electrons with a U may settle in several states, and this is the lowest that a search found in this cell.", "In our tests on oxides of tetravalent or pentavalent Cr, so narrow a gap in r²SCAN with a U was typically a quarter of HSE06's. So it may be several times too narrow, though the only one that we could set against measurement was too wide."]}, "run_times": {"relaxation_and_ground_state": ["The learned potential PET-OMat, first guess at the structure, which DFT may not use (11 atoms): 11 s on 4 vCPUs (AMD EPYC).", "r²SCAN+U+rVV10 single point, 9 runs: from 8 s (22 atoms, 24 k-points, spin-polarised, light settings) to 31 s (11 atoms, 384 k-points, spin-polarised) on 4 vCPUs, summing to 2.3 min.", "r²SCAN+U+rVV10 single point, 20 runs (spin-polarised, light settings): from 7 s (11 atoms, 144 k-points) to 15 s (22 atoms, 80 k-points) on 16 vCPUs (AMD EPYC), summing to 3.3 min.", "r²SCAN+U+rVV10 search for the lowest filling of the orbitals, 2 runs (spin-polarised, light settings): 12 s (22 atoms, 12 k-points) and 2.5 min (11 atoms, 18 k-points) on 4 vCPUs.", "r²SCAN+U+rVV10 relaxation, 4 runs (11 atoms, spin-polarised): from 34 s (320 k-points, 2 steps) to 77 s (120 k-points, 12 steps) on 4 vCPUs (Intel Xeon), summing to 3.0 min.", "r²SCAN+U+rVV10 relaxation (22 atoms, 72 k-points, spin-polarised, 9 steps): 6 s on one H100 GPU.", "r²SCAN+U+rVV10 relaxation, 3 runs (22 atoms, spin-polarised): from 13 s (72 k-points, 2 steps) to 96 s (60 k-points, 13 steps) on 16 vCPUs (AMD EPYC), summing to 2.1 min.", "r²SCAN+U+rVV10 single point with band energies, 2 runs (22 atoms, 160 k-points, spin-polarised): 27 s (bands at 15 k-points) and 40 s (bands at 245 k-points) on 16 vCPUs.", "r²SCAN+U+rVV10 single point with band energies (22 atoms, 160 k-points, bands at 46 k-points, spin-polarised): 4 s on one H100 GPU.", "Together these used 2.3 vCPU-hours and 10 s of an H100."]}}